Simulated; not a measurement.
{"material": "amorphous SiO₂/largely crystalline HfO₂ with an oxide layer of 50% In and 50% Li", "family": "dipole layers between amorphous silica and largely crystalline hafnia", "design": {"dopant": "Li", "codopant": "In", "share": 50}, "added_cations_1e14_per_cm2": {"In": 3.63, "Li": 3.63}, "method": "Learned potentials made this structure. NEP89 quenched the two films, and PET-MAD relaxed them, and then, with every mass set to 25 u, melted the middle of the stack at 5000 K, held it at 3200 K for 4.5 ps, cooled it to 1400 K in 9 ps and then to 100 K, and relaxed it. r²SCAN at 500 eV (PAW, Γ point, dipole correction) then relaxed it for up to 12 steps, towards 0.12 eV/Å. Atoms tagged 0 stayed where the potentials put them, and those tagged 2 moved as one body. The undoped stacks' and crystalline oxides' values were calculated beforehand in the DFT code, with the same PAW files. A threshold shift is the vacuum step of a blank, which is the same stack with a layer of HfO₂, less this stack's.", "check_against_measurements": "This method missed its check: for six elements, differences between mean shifts were 0.32 V off, where 0.25 was allowed and predicting no change gives 0.44. That supports a large change's direction, and not its size. The other quantities are unchecked. No measured shift was compared for In. No measured shift was compared for Li.", "limits": "There is no silicon channel, gate metal or fixed charge, and the layer was put at the interface by hand. The potentials have no explicit long-range electrostatics. PET-MAD's energies favour large dipoles more than r²SCAN's do, so it probably exaggerates differences between layers. The slab's free faces can set its gap. The melt's height is fixed by an assumed volume for each oxide, which the added thickness mostly repeats.", "note": "This is one small glass. Its step scatters from glass to glass by 0.6 to 1.2 V, depending on the layer, so only the mean of many is a prediction. A state's shares are as the DFT code divides it among the atoms, and another division would give other shares.", "zero_of_the_shifts": "The blank only adds HfO₂ to HfO₂, which should shift nothing, yet its vacuum step lies 0.26 ± 0.05 V from that of the stack with no layer, for an unknown cause. So the zero of these shifts is unsure by about that much, and those from the blank were mostly more negative than the measured ones.", "threshold_shift_of_all_cells_V": {"mean": -0.662, "standard_error": 0.074, "cells": 127, "mean_from_the_stack_with_no_layer": -0.394}, "r2SCAN": {"vacuum_step_hafnia_less_silica_eV": -0.733, "slab_gap_eV": 2.129, "highest_filled_state_shares": {"O": 0.94, "Si": 0.06, "Hf": 0.0, "In": 0.0, "Li": 0.0}, "lowest_empty_state_shares": {"O": 0.52, "Si": 0.03, "Hf": 0.1, "In": 0.32, "Li": 0.03}, "threshold_shift_V": -0.729, "largest_force_left_eV_per_angstrom": 0.093, "dopants": {"In": {"effective_coordination_number": 5.28, "oxygen_bond_angstrom": 2.154, "share_of_its_oxygens_on_Si": 0.3, "share_of_its_oxygens_on_Hf": 0.8}, "Li": {"effective_coordination_number": 3.04, "oxygen_bond_angstrom": 1.98, "share_of_its_oxygens_on_Si": 0.83, "share_of_its_oxygens_on_Hf": 0.17}}, "Si_O_Si_bridges": 43, "oxygens_on_one_Si": 10, "O_O_bonds": 0}, "structure_from_the_learned_potentials": {"cell_angstrom": [10.5, 10.5, 28.0], "elements": "O Si O O O O O O O O O O O Si Si Si O O Si Si O O O O Si Si O Si Si O Si O Si O O O O Si O Si Si O O O Si O O O O O Si O O O O O O O Si O Si O Si O O Si Si Si Si O O O Hf O O Hf Hf O O O O O O O O O O O O Hf O O O Hf O Hf O O O O O O Hf O Hf O O Hf Hf Hf O O Hf O O O Hf Hf O O O O Hf O Hf Hf O Hf O Hf O Hf O O Hf Hf O O O Hf O O O Hf O In O Li Li O In O O In In O Li Li O O", "tags": "0110011100010000110011011111000110010011100000101001011000011110001100111112112222211121222111121121222111221121222211221121212211222112221112121111111111111111", "positions_angstrom": [[9.02, 7.674, 5.985], [9.356, 5.843, 13.0], [0.724, 7.478, 10.373], [6.569, 7.898, 8.595], [5.704, 0.952, 7.637], [3.057, 7.594, 10.77], [8.015, 5.664, 12.153], [2.651, 1.734, 9.644], [7.184, 9.766, 6.048], [5.627, 4.313, 5.419], [6.888, 3.154, 7.304], [1.236, 2.961, 11.416], [9.786, 10.264, 5.945], [10.114, 6.482, 6.323], [3.222, 9.884, 6.266], [6.782, 3.162, 5.676], [5.042, 1.055, 16.914], [1.53, 6.742, 14.343], [4.653, 4.762, 6.685], [9.652, 3.538, 5.96], [5.823, 6.0, 10.424], [0.225, 9.123, 14.895], [3.261, 10.345, 7.818], [5.736, 2.688, 9.664], [6.454, 5.397, 11.852], [2.016, 6.682, 9.81], [1.813, 9.868, 10.075], [8.27, 4.685, 15.678], [9.175, 4.836, 8.582], [6.327, 1.685, 5.185], [5.993, 0.391, 6.113], [7.044, 9.886, 10.311], [1.697, 8.609, 11.054], [0.166, 2.249, 5.818], [3.303, 5.57, 6.26], [0.142, 5.161, 12.26], [5.41, 5.811, 7.651], [2.508, 6.942, 6.678], [1.436, 8.789, 12.609], [5.491, 2.602, 11.266], [7.831, 8.695, 9.403], [2.224, 7.022, 8.27], [3.272, 8.268, 6.185], [9.987, 6.098, 7.915], [8.67, 9.215, 6.476], [1.891, 0.118, 5.644], [8.554, 7.742, 10.397], [4.352, 3.371, 7.522], [5.874, 1.153, 11.853], [10.084, 5.055, 5.513], [0.534, 0.724, 6.348], [9.892, 4.3, 9.929], [1.067, 7.062, 5.966], [2.684, 0.816, 12.285], [6.368, 3.767, 11.909], [8.748, 9.251, 8.097], [8.274, 3.358, 5.104], [9.363, 3.619, 7.543], [5.638, 2.512, 8.11], [3.908, 3.005, 11.395], [6.81, 10.204, 11.899], [5.534, 5.984, 13.038], [0.621, 4.372, 10.955], [4.597, 10.316, 5.545], [0.81, 0.624, 7.977], [6.348, 6.304, 8.851], [2.567, 2.024, 11.329], [0.647, 7.983, 13.802], [2.168, 0.381, 8.867], [7.698, 5.417, 8.846], [5.631, 9.304, 12.685], [1.924, 5.082, 10.13], [2.477, 5.424, 15.512], [3.663, 9.02, 19.115], [7.196, 9.026, 19.176], [1.988, 0.903, 22.463], [1.932, 10.497, 18.811], [3.667, 3.999, 14.858], [3.737, 7.302, 22.895], [3.737, 10.108, 22.836], [7.236, 10.11, 22.843], [7.239, 2.052, 22.894], [3.738, 4.859, 22.841], [7.003, 1.084, 18.551], [7.332, 3.87, 19.257], [3.655, 3.747, 19.2], [8.978, 4.906, 20.887], [7.038, 0.464, 15.316], [8.986, 7.627, 21.08], [8.987, 0.905, 22.466], [5.486, 10.154, 20.882], [1.834, 9.198, 17.254], [4.132, 6.431, 15.877], [5.44, 10.273, 18.716], [0.297, 6.333, 19.113], [1.988, 6.153, 22.468], [7.11, 5.79, 16.033], [3.67, 9.145, 15.442], [8.976, 10.154, 20.882], [1.949, 4.068, 17.103], [7.235, 4.861, 22.849], [5.486, 4.905, 20.886], [5.489, 0.904, 22.467], [5.419, 3.636, 17.22], [5.58, 4.945, 18.791], [3.908, 6.247, 18.597], [3.737, 2.05, 22.893], [0.238, 3.49, 21.368], [0.172, 2.54, 17.556], [2.066, 5.293, 18.797], [1.985, 4.901, 20.885], [9.161, 6.678, 17.282], [3.739, 8.739, 21.365], [1.988, 2.375, 21.076], [5.488, 7.626, 21.082], [1.985, 10.15, 20.88], [3.583, 8.0, 17.185], [8.951, 5.223, 18.787], [0.235, 10.109, 22.833], [0.238, 7.302, 22.893], [3.695, 1.084, 19.023], [0.162, 3.792, 19.155], [0.238, 8.738, 21.364], [7.311, 8.29, 15.283], [7.238, 3.495, 21.37], [0.216, 7.894, 17.707], [7.239, 7.303, 22.896], [3.738, 3.49, 21.367], [0.207, 1.121, 18.982], [6.953, 1.926, 16.652], [0.239, 2.05, 22.892], [8.986, 6.156, 22.471], [5.49, 2.377, 21.082], [7.288, 3.443, 15.233], [7.458, 7.834, 17.294], [5.488, 6.154, 22.472], [8.988, 2.378, 21.08], [0.236, 4.86, 22.839], [7.065, 6.314, 18.682], [3.692, 2.457, 17.537], [1.903, 1.462, 17.102], [1.987, 7.624, 21.078], [5.531, 8.738, 17.282], [7.237, 8.744, 21.368], [9.724, 7.396, 13.265], [5.49, 4.983, 14.938], [9.201, 4.176, 16.954], [4.272, 0.126, 12.546], [4.804, 7.57, 11.981], [0.332, 9.038, 19.306], [5.599, 9.424, 14.944], [9.073, 9.178, 17.214], [1.841, 6.67, 17.128], [8.847, 0.085, 18.786], [8.7, 9.728, 14.684], [8.141, 10.293, 12.769], [1.986, 10.055, 15.536], [3.228, 3.601, 9.335], [9.033, 1.579, 16.935], [9.253, 5.094, 14.454]]}, "structure_after_r2SCAN": {"cell_angstrom": [10.5, 10.5, 28.0], "elements": "O Si O O O O O O O O O O O Si Si Si O O Si Si O O O O Si Si O Si Si O Si O Si O O O O Si O Si Si O O O Si O O O O O Si O O O O O O O Si O Si O Si O O Si Si Si Si O O O Hf O O Hf Hf O O O O O O O O O O O O Hf O O O Hf O Hf O O O O O O Hf O Hf O O Hf Hf Hf O O Hf O O O Hf Hf O O O O Hf O Hf Hf O Hf O Hf O Hf O O Hf Hf O O O Hf O O O Hf O In O Li Li O In O O In In O Li Li O O", "tags": "0110011100010000110011011111000110010011100000101001011000011110001100111112112222211121222111121121222111221121222211221121212211222112221112121111111111111111", "positions_angstrom": [[9.02, 7.674, 5.985], [9.245, 6.076, 12.786], [0.652, 7.523, 10.298], [6.569, 7.898, 8.595], [5.704, 0.952, 7.637], [2.956, 7.604, 10.827], [7.893, 5.725, 12.033], [2.602, 1.753, 9.656], [7.184, 9.766, 6.048], [5.627, 4.313, 5.419], [6.888, 3.154, 7.304], [1.188, 3.026, 11.466], [9.786, 10.264, 5.945], [10.114, 6.482, 6.323], [3.222, 9.884, 6.266], [6.782, 3.162, 5.676], [4.861, 1.574, 16.536], [1.39, 6.93, 13.972], [4.653, 4.762, 6.685], [9.652, 3.538, 5.96], [5.719, 5.973, 10.352], [0.052, 9.2, 14.82], [3.261, 10.345, 7.818], [5.708, 2.758, 9.65], [6.34, 5.433, 11.795], [1.963, 6.703, 9.806], [1.857, 9.876, 10.057], [8.108, 5.148, 15.454], [9.175, 4.836, 8.582], [6.327, 1.685, 5.185], [5.993, 0.391, 6.113], [7.041, 10.003, 10.159], [1.603, 8.639, 11.014], [0.166, 2.249, 5.818], [3.303, 5.57, 6.26], [0.037, 5.298, 12.155], [5.41, 5.811, 7.651], [2.508, 6.942, 6.678], [1.242, 9.058, 12.493], [5.424, 2.665, 11.241], [7.818, 8.713, 9.395], [2.224, 7.022, 8.27], [3.272, 8.268, 6.185], [9.987, 6.098, 7.915], [8.67, 9.215, 6.476], [1.891, 0.118, 5.644], [8.471, 7.775, 10.424], [4.352, 3.371, 7.522], [5.773, 1.192, 11.751], [10.084, 5.055, 5.513], [0.534, 0.724, 6.348], [9.865, 4.25, 9.909], [1.067, 7.062, 5.966], [2.661, 0.916, 12.33], [6.283, 3.81, 11.922], [8.748, 9.251, 8.097], [8.274, 3.358, 5.104], [9.363, 3.619, 7.543], [5.638, 2.512, 8.11], [3.843, 3.088, 11.341], [6.785, 10.288, 11.738], [5.381, 6.069, 12.918], [0.569, 4.411, 10.946], [4.597, 10.316, 5.545], [0.81, 0.624, 7.977], [6.348, 6.304, 8.851], [2.514, 2.091, 11.337], [0.446, 8.18, 13.617], [2.168, 0.381, 8.867], [7.698, 5.417, 8.846], [5.61, 9.349, 12.46], [1.866, 5.109, 10.118], [2.321, 5.807, 15.286], [3.484, 9.569, 18.773], [7.037, 9.586, 18.827], [1.806, 1.491, 22.109], [1.777, 11.065, 18.438], [3.478, 4.162, 15.012], [3.555, 7.89, 22.541], [3.555, 10.697, 22.481], [7.054, 10.699, 22.489], [7.057, 2.64, 22.54], [3.556, 5.448, 22.486], [6.834, 1.613, 18.207], [7.153, 4.436, 18.928], [3.494, 4.303, 18.805], [8.796, 5.494, 20.533], [6.872, 0.876, 15.02], [8.804, 8.215, 20.725], [8.805, 1.493, 22.111], [5.304, 10.742, 20.528], [1.73, 9.754, 16.883], [3.984, 6.8, 15.588], [5.223, 10.85, 18.36], [0.146, 6.93, 18.737], [1.806, 6.742, 22.114], [6.943, 6.214, 15.846], [3.529, 9.468, 15.024], [8.794, 10.743, 20.527], [1.639, 4.604, 16.838], [7.053, 5.45, 22.495], [5.304, 5.494, 20.532], [5.307, 1.492, 22.113], [5.348, 4.124, 16.907], [5.415, 5.48, 18.458], [3.717, 6.801, 18.257], [3.555, 2.638, 22.539], [0.056, 4.078, 21.013], [-0.006, 3.086, 17.262], [1.856, 5.856, 18.479], [1.803, 5.49, 20.531], [8.973, 7.249, 16.99], [3.557, 9.328, 21.01], [1.806, 2.963, 20.722], [5.306, 8.215, 20.728], [1.803, 10.738, 20.526], [3.416, 8.486, 16.858], [8.785, 5.803, 18.479], [0.053, 10.697, 22.479], [0.056, 7.89, 22.539], [3.531, 1.635, 18.633], [-0.013, 4.374, 18.862], [0.056, 9.327, 21.009], [7.137, 8.662, 15.022], [7.056, 4.083, 21.016], [0.058, 8.47, 17.266], [7.057, 7.891, 22.542], [3.556, 4.079, 21.013], [0.043, 1.693, 18.681], [6.805, 2.381, 16.308], [0.057, 2.638, 22.538], [8.804, 6.744, 22.116], [5.308, 2.965, 20.727], [7.17, 3.899, 14.929], [7.257, 8.352, 17.04], [5.306, 6.743, 22.117], [8.806, 2.967, 20.725], [0.054, 5.448, 22.484], [6.872, 6.879, 18.422], [3.518, 3.033, 17.08], [1.712, 2.018, 16.769], [1.805, 8.212, 20.724], [5.337, 9.276, 16.954], [7.055, 9.332, 21.013], [9.572, 7.638, 12.972], [5.318, 5.254, 14.864], [9.013, 4.672, 16.739], [4.182, 0.046, 12.199], [4.764, 7.636, 11.938], [0.128, 9.612, 18.895], [5.47, 9.818, 14.653], [8.874, 9.758, 16.813], [1.67, 7.19, 16.73], [8.699, 0.625, 18.441], [8.569, 10.105, 14.587], [8.104, 10.488, 12.609], [1.944, 10.435, 15.032], [3.263, 3.631, 9.352], [8.89, 2.082, 16.569], [9.182, 5.504, 14.312]]}, "run_times": ["melt and quench of 2 cells with the learned potential PET-MAD, 64 runs (160 atoms): 4,083 to 8,524 s each on 4 vCPUs (AMD EPYC).", "r²SCAN relaxation, 127 runs (160 atoms): 105 to 904 s each on 16 vCPUs (AMD EPYC, Intel Xeon).", "HSE06 single point, 4 runs (160 atoms): 442 to 1,433 s each on 16 vCPUs (AMD EPYC, Intel Xeon)."]}